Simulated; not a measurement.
{"formula": "Ba4GaBr3", "space_group": "P2/c", "property": "relaxed structure and formation energy", "method": {"name": "r²SCAN+rVV10", "program": "dft", "known_error": "On compounds with a large volume per atom in our tests, it missed measured formation enthalpies by 0.06 eV per atom and volumes by 1.7% on average. Its competing phases and elements may have used any of our builds. Put on one zero, their energies agreed within 0.13 meV per atom in nine of ten, but about one magnetic run in fifty ended in another state."}, "notes": ["A learned potential took the relaxation's first steps, and DFT finished it. No distortion of lower symmetry was looked for, except any that an order of spins or orbitals brings, so the crystal may be unstable against one.", "The hull is built from a list of measured and predicted phases of these elements, in the same method. Most of those were relaxed by a learned potential and then loosely by DFT, which in a few left the potential's cell as it was.", "The states at the Fermi level are averaged over about 0.1 eV.", "A label such as Ba1 counts that element's sites, in the structure's order.", "The formation energy is relative to bcc Ba, α-Ga and solid Br₂.", "Our list of phases has no other structure of this formula, so none was compared.", "Without a U, r²SCAN+rVV10 can turn an insulating oxide or halide with moments into a metal."], "caution": "Some of these results are doubtful; see the notes after them.", "structure": {"cell": {"a": 8.156, "b": 9.542, "c": 8.297, "beta": 109.01}, "sites": [["Ba", "4g", 0.2425, 0.1157, 0.004], ["Ba", "4g", 0.2375, 0.3681, 0.4858], ["Ga", "2e", 0, 0.1324, 0.25], ["Br", "2e", 0, 0.6253, 0.25], ["Br", "2f", 0.5, 0.3864, 0.25], ["Br", "2f", 0.5, 0.8577, 0.25]], "relaxed_in": "r²SCAN+rVV10", "before_relaxation": {"source": "a calculated one from the Alexandria database", "space_group": "P2/c", "cell": {"a": 8.328, "b": 9.775, "c": 8.467, "beta": 108.88}, "sites": [["Ba", "4g", 0.2354, 0.111, 0.0038], ["Ba", "4g", 0.2349, 0.3647, 0.4816], ["Ga", "2e", 0, 0.1324, 0.25], ["Br", "2e", 0, 0.623, 0.25], ["Br", "2f", 0.5, 0.3893, 0.25], ["Br", "2f", 0.5, 0.8546, 0.25]]}}, "values": {"formation_energy_eV_per_atom": -1.552, "energy_above_hull_meV_per_atom": 26, "cohesive_energy_eV_per_atom": 3.6, "band_gap_eV": 0.0, "states_at_fermi_level_per_eV_per_atom": 0.49, "unenhanced_sommerfeld_coefficient_mJ_per_K2_per_mol_of_atoms": 1.16, "density_g_per_cm3": 4.67, "volume_Å3_per_atom": 38.16, "magnetic_order": "ferromagnetic", "kind_of_order_is_decided_in_this_method": false, "net_moment_μB_per_formula_unit": 0.34, "dimensions_of_bonding": 3, "is_polar": false, "nearest_neighbours_Å": {"Ba–Ga": 3.19, "Ba–Br": 3.31}, "neighbours": {"Ba1": "2 Ga at 3.28 and 3.35 Å and 4 Br (1 at 3.43, 2 at 3.44 and 1 at 3.53 Å)", "Ba2": "1 Ga at 3.19 Å and 5 Br at 3.31 to 3.44 Å", "Ga": "6 Ba (2 at 3.19, 2 at 3.28 and 2 at 3.35 Å) [octahedron, angles 86 to 93°]", "Br1": "6 Ba (2 at 3.34, 2 at 3.37 and 2 at 3.43 Å)", "Br2": "6 Ba (2 at 3.34, 2 at 3.44 and 2 at 3.53 Å)", "Br3": "6 Ba (2 at 3.31 and 4 at 3.44 Å)"}, "lowest_mixture_of_other_formulas": [{"formula": "Ba5GaBr4", "space_group": "I4/m", "share_of_atoms": 0.893, "formation_energy_eV_per_atom": -1.648, "structure_is_from": "Alexandria"}, {"formula": "Ba2Ga2Br", "space_group": "R-3m", "share_of_atoms": 0.089, "formation_energy_eV_per_atom": -1.206, "structure_is_from": "Alexandria"}, {"formula": "Ba", "share_of_atoms": 0.018}], "energy_above_that_mixture_meV_per_atom": 26}, "notes_on_the_results": {"notes": ["Through its 4 Br, Ba1 shares edges with 5 Ba, and corners with 10 Ba (Ba–Br–Ba 86 to 178°). Through its 5 Br, Ba2 shares edges with 8 Ba, and corners with 9 Ba (Ba–Br–Ba 85 to 178°). That count leaves out Ga.", "The magnetic order is undecided, since the lowest states are too close to rank with confidence. DFT often gives a metal weak moments that the real one lacks, so this one's may not be real."]}, "run_times": {"relaxation_and_ground_state": ["The learned potential PET-MAD, first guess at the structure, which DFT may not use (16 atoms): 12 s on 4 vCPUs (Intel Xeon).", "r²SCAN+rVV10 single point, 12 runs: from 6 s (16 atoms, 60 k-points, light settings) to 80 s (32 atoms, 30 k-points, spin-polarised, light settings) on 16 vCPUs, summing to 5.3 min.", "r²SCAN+rVV10 relaxation, 3 runs (16 atoms): from 47 s (144 k-points, 5 steps) to 2.2 min (60 k-points, spin-polarised, 9 steps) on 16 vCPUs (Intel Xeon), summing to 4.2 min.", "r²SCAN+rVV10 single point with band energies (16 atoms, 144 k-points, bands at 147 k-points, spin-polarised): 2.0 min on 16 vCPUs (Intel Xeon).", "Together these used 3.1 vCPU-hours."]}}